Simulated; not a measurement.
{"film": "amorphous silicon oxycarbide with 9% C and no H", "gas": "HF", "bond": "Si–C", "reaction": "Si–C + HF → Si–F + H–C", "method": "Plane-wave PAW DFT in VASP 6.6.1, at Γ, in fixed periodic cells with one molecule and no spin. The learned potential PET-MAD, with D3(BJ), proposed paths from each bond's roomiest sides, chose the bonds that DFT repeats, and chose the optimiser's steps. r²SCAN+rVV10 converged every minimum and saddle on its own forces at 400 eV, and relaxed down both sides of each saddle. Vibrations, and the energies that an outcome or a doubt quotes, are also at those settings. The other energies are single points at those structures, at 600 eV and with harder PAW datasets for most non-metals, in r²SCAN+rVV10, r²SCAN, rev-vdW-DF2 and PBE0-D3(BJ), of which the last three may prefer other structures. The top and the products were also tried as a triplet and with opposed spins, in r²SCAN+rVV10.", "cells": "The film is modelled by 5 periodic cells, with no surface, which were chosen from 12 for a low energy and a wide gap. Each was built from chosen groups, with no dangling bond, by Wooten, Winer and Weaire's bond switching on our own rough springs, at a chosen 2.3 g/cm³, so its chemistry is assumed, and a deposited film has more defects. The learned potential PET-MAD-S 1.6 then relaxed each, with or without a brief anneal, and kept whichever of 50 or more local disturbances lowered it, and r²SCAN+rVV10 relaxed it to zero stress. This record uses 3 of them, with their atoms relaxed again in VASP.", "atoms_in_a_cell": {"Si": 42, "C": 10, "O": 64}, "check_against_measurements": "These reactions missed our check against the literature, which is thin, and covers only H₂O and H₂ at Si–O, Ge–O, Si–Si and Si–N. With zero-point energies, r²SCAN+rVV10's lowest energies of reaction were 0.5 to 1.6 eV under four measured enthalpies, in silica, a sodium silicate and amorphous silicon, with one sign right. That mean error of 1.1 eV, or 530% of their size, misses both our first mark of 35% and the looser 0.3 eV that replaced it. Looking afterwards, we found each measured value between our lowest and typical ones, so these quickly made cells' most strained bonds are probably weaker than those that such measurements see. Only two of three measured orders were right, as H₂ came out harder to free from silicon than from its nitride. Two barriers met their mark of 25% on average, which says little: H₂'s release from silicon was 36% too high, and SiO₂'s typical barrier for H₂O matched a value that a model only extrapolates from the growth of cracks.", "known_errors": "In 14 such reactions of small molecules, all four functionals put the top too low against CCSD(T), by 0.16 to 0.23 eV on average (12 to 18%). So their agreement doesn't bound the error, and a rate may be 10³ to 10⁴ times too high at 25 °C, though tunnelling would raise the true one. Their energies of reaction were 0.03 to 0.05 eV off (4 to 8%). At 26 bonds in films, none of them a sulphide or selenide, our second DFT code agreed in r²SCAN+rVV10 to about 0.01 eV (1 to 2%). So did a 2×2×2 mesh, but for In₂O₃ and silicon's Si–Si, where it was 0.05 to 0.08 eV higher (3 to 13%). The search can miss the molecule's lowest pose near a bond, which leaves a barrier too low. The rest is by the learned potential. In a cell twice as wide, tops moved by 0.05 eV on average (3%) and products by 0.08 eV (13%), mostly down. The choice of random bonds leaves a typical value unsure by about 0.2 eV (11% of a top, and 27% of an energy of reaction), and a lowest value depends on these cells' few most strained bonds. In eight cases of silicon's compounds with no metal, a search with twice the effort moved no lowest or median top or energy of reaction by over 0.07 eV (7% of their mean size).", "definitions": "The molecule H–Y splits across one of the film's bonds M–X, to give M–Y and X–H. Here M is Si, X is C, and Y is the molecule's F. Energies over the free gas include the strain of making room in a cell of fixed volume, which a surface would spare, and which can outweigh the bonds' own energies in a dense film or for a large molecule. The molecule reacts alone, inside the film. A second molecule, a surface, a charge or a radical can lower the barrier greatly. Other reactions, as where H goes to an atom that isn't bonded to M, weren't searched, and may be easier or end lower. These products too may lie lower once they have moved further apart. The top is the path's highest saddle, and the barrier counts from the lowest minimum found before it, which is usually the intact molecule near the bond or bound to M. Its way through the film to that minimum isn't included, and may be the slower step. The potential also proposed other forms of the molecule and of the products near the path's two ends, and the ways between those and the path weren't followed. The energy of reaction is that of the products' lowest form found. Where the film relaxed lower once the gas was taken away, energies count from that. Rates are for one bond, by harmonic transition-state theory, with no tunnelling or back reaction. Only the molecule, M, X and X's own H vibrate, none more softly than 60 cm⁻¹. A prefactor goes with the barrier as given, and so holds the zero-point term. The rate at 1 bar is the rate once there times the chance that a molecule is there, in equilibrium with an ideal gas, and free energies have each gas at 1 bar. The film needn't last at these temperatures.", "search": "The cells have 120 such bonds. The potential searched 24 at random, and 24 more whose tops or products were their cell's lowest in a quicker look at the rest. At the random ones it found a saddle at 17, other bonds reacting too or instead at 2, products that didn't last at 2, the molecule splitting at another bond first at 2 and no path at 1. Those counts aren't DFT's. At each bond with a barrier the potential then tried eight more poses of the intact molecule, and any in which the film had moved far or settled was passed over. DFT relaxed the lowest if it looked likely to add at least 0.08 eV and a tenth to the barrier, beyond any lasting change of the film at the path's start. ", "summary_eV": {"the lowest top over the free gas": {"r²SCAN+rVV10": 0.72, "r²SCAN": 0.88, "rev-vdW-DF2": 0.82, "PBE0-D3(BJ)": 0.9}, "the barrier at the bond with the lowest top": {"r²SCAN+rVV10": 1.29, "r²SCAN": 1.29, "rev-vdW-DF2": 1.31, "PBE0-D3(BJ)": 1.36}, "the lowest energy of reaction": {"r²SCAN+rVV10": -2.62, "r²SCAN": -2.48, "rev-vdW-DF2": -2.15, "PBE0-D3(BJ)": -2.43}, "a typical top over the free gas": {"r²SCAN+rVV10": 1.95, "r²SCAN": 2.12, "rev-vdW-DF2": 2.07, "PBE0-D3(BJ)": 2.18, "note": "It's over 3 bonds."}, "a typical barrier": {"r²SCAN+rVV10": 2.29, "r²SCAN": 2.3, "rev-vdW-DF2": 2.29, "PBE0-D3(BJ)": 2.36, "note": "It's over 3 bonds."}, "a typical energy of reaction": {"r²SCAN+rVV10": -0.21, "r²SCAN": -0.04, "rev-vdW-DF2": 0.05, "PBE0-D3(BJ)": 0.0, "note": "It's over 3 bonds."}}, "methods_agree_on": {"the sign of the lowest energy of reaction": true, "the sign of a typical energy of reaction": false, "the order of the bonds' tops": true, "the order of their energies of reaction": true}, "bonds": [{"cell": 1, "atoms_M_and_X": [6, 43], "chosen_for": "being typical", "outcome": "The path has one saddle. The barrier counts from another minimum of the molecule's, which lies 0.26 eV under the path's start.", "over_the_free_gas_and_the_bare_film_eV": {"before the top": {"r²SCAN+rVV10": -0.45, "r²SCAN": -0.26, "rev-vdW-DF2": -0.28, "PBE0-D3(BJ)": -0.25}, "top": {"r²SCAN+rVV10": 1.87, "r²SCAN": 2.05, "rev-vdW-DF2": 1.98, "PBE0-D3(BJ)": 2.13}, "products": {"r²SCAN+rVV10": 0.25, "r²SCAN": 0.43, "rev-vdW-DF2": 0.52, "PBE0-D3(BJ)": 0.45}}, "barrier_eV": {"r²SCAN+rVV10": 2.32, "r²SCAN": 2.31, "rev-vdW-DF2": 2.26, "PBE0-D3(BJ)": 2.38}, "r²SCAN+rVV10": {"zero-point_energies_to_add_eV": {"before the top": 0.08, "top": -0.03, "products": 0.14}, "top's_imaginary_wavenumber_with_the_rest_of_the_film_held_per_cm": 489, "bare_film": {"M's_neighbours_Å": "O 1.62, O 1.63, O 1.64, C 1.89", "X's_neighbours_Å": "Si 1.87, Si 1.89, Si 1.92, Si 1.94", "angles_at_X_from_M_degrees": [107, 114, 117], "distances_Å": {"M–X": 1.89}, "Bader_charges": {"M": 3.14, "X": -2.74}, "gap_at_Γ_eV": {"r²SCAN+rVV10": 5.45, "PBE0-D3(BJ)": 7.16}}, "before the top": {"distances_Å": {"M–X": 1.89, "M–Y": 2.99, "Y–H": 0.96, "X–H": 3.72}, "Bader_charges": {"M": 3.14, "X": -2.73, "Y": -0.8, "H": 0.76}, "Y's_neighbours_Å": "H 0.96", "gap_at_Γ_eV": {"r²SCAN+rVV10": 5.47, "PBE0-D3(BJ)": 7.17}}, "top": {"distances_Å": {"M–X": 2.15, "M–Y": 2.05, "Y–H": 1.25, "X–H": 1.29}, "Bader_charges": {"M": 3.16, "X": -2.46, "Y": -0.77, "H": 0.37}, "gap_at_Γ_eV": {"r²SCAN+rVV10": 5.44, "PBE0-D3(BJ)": 7.14}}, "products": {"distances_Å": {"M–X": 3.1, "M–Y": 1.63, "Y–H": 1.97, "X–H": 1.07}, "Bader_charges": {"M": 3.25, "X": -2.11, "Y": -0.86, "H": 0.01}, "Y's_neighbours_Å": "Si 1.63", "gap_at_Γ_eV": {"r²SCAN+rVV10": 5.54, "PBE0-D3(BJ)": 7.26}}, "atoms_about_M_at_the_top_Å": "Si(M) 0.00 0.00 0.00; O -0.58 0.49 -1.42; O 0.17 -1.61 -0.18; O 1.51 0.47 0.46; H(H) -1.00 0.94 1.14; F(Y) -0.41 1.92 0.61; C(X) -1.36 -0.18 1.65; Si 1.94 1.16 1.85; O 1.13 0.36 2.99; Si -0.22 -0.50 3.17; Si -2.57 -1.72 1.52; O -1.51 -2.91 1.19; Si -2.41 1.34 2.31; O -2.99 1.90 0.94; O -1.79 2.92 -1.64; O 1.64 2.71 2.24; O -1.51 2.34 3.21; O -0.95 0.13 4.46; O -3.20 -1.60 3.04", "rates": {"25 °C": {"log10_prefactor_per_s": 14.3, "log10_rate_once_there_per_s": -24.9, "log10_rate_at_1_bar_per_s": -25.5, "its_range_over_the_methods": [-29.9, -25.5], "free_energy_of_reaction_eV": 0.82}, "400 °C": {"log10_prefactor_per_s": 13.4, "log10_rate_once_there_per_s": -4.0, "log10_rate_at_1_bar_per_s": -8.3, "its_range_over_the_methods": [-10.3, -8.3], "free_energy_of_reaction_eV": 1.43}, "900 °C": {"log10_prefactor_per_s": 13.1, "log10_rate_once_there_per_s": 3.1, "log10_rate_at_1_bar_per_s": -2.4, "its_range_over_the_methods": [-3.5, -2.4], "free_energy_of_reaction_eV": 2.22}}}}, {"cell": 2, "atoms_M_and_X": [7, 51], "chosen_for": "a low top", "outcome": "The path has one saddle. The barrier counts from another minimum of the molecule's, which lies 0.06 eV under the path's start.", "over_the_free_gas_and_the_bare_film_eV": {"before the top": {"r²SCAN+rVV10": -0.56, "r²SCAN": -0.41, "rev-vdW-DF2": -0.49, "PBE0-D3(BJ)": -0.46}, "top": {"r²SCAN+rVV10": 0.72, "r²SCAN": 0.88, "rev-vdW-DF2": 0.82, "PBE0-D3(BJ)": 0.9}, "products": {"r²SCAN+rVV10": -0.86, "r²SCAN": -0.72, "rev-vdW-DF2": -0.6, "PBE0-D3(BJ)": -0.7}}, "barrier_eV": {"r²SCAN+rVV10": 1.29, "r²SCAN": 1.29, "rev-vdW-DF2": 1.31, "PBE0-D3(BJ)": 1.36}, "r²SCAN+rVV10": {"zero-point_energies_to_add_eV": {"before the top": 0.07, "top": -0.03, "products": 0.13}, "top's_imaginary_wavenumber_with_the_rest_of_the_film_held_per_cm": 602, "bare_film": {"M's_neighbours_Å": "O 1.63, O 1.63, C 1.88, C 1.97", "X's_neighbours_Å": "Si 1.89, Si 1.96, Si 1.96, Si 1.97", "angles_at_X_from_M_degrees": [84, 104, 129], "distances_Å": {"M–X": 1.97}, "Bader_charges": {"M": 3.02, "X": -2.68}, "gap_at_Γ_eV": {"r²SCAN+rVV10": 5.29, "PBE0-D3(BJ)": 6.84}}, "before the top": {"distances_Å": {"M–X": 1.97, "M–Y": 2.86, "Y–H": 0.95, "X–H": 3.55}, "Bader_charges": {"M": 3.02, "X": -2.68, "Y": -0.8, "H": 0.76}, "Y's_neighbours_Å": "H 0.95", "gap_at_Γ_eV": {"r²SCAN+rVV10": 5.26, "PBE0-D3(BJ)": 6.81}}, "top": {"distances_Å": {"M–X": 2.33, "M–Y": 1.99, "Y–H": 1.11, "X–H": 1.44}, "Bader_charges": {"M": 3.02, "X": -2.55, "Y": -0.78, "H": 0.56}, "gap_at_Γ_eV": {"r²SCAN+rVV10": 5.24, "PBE0-D3(BJ)": 6.79}}, "products": {"distances_Å": {"M–X": 3.16, "M–Y": 1.63, "Y–H": 1.63, "X–H": 1.09}, "Bader_charges": {"M": 3.12, "X": -2.21, "Y": -0.85, "H": 0.16}, "Y's_neighbours_Å": "Si 1.63", "gap_at_Γ_eV": {"r²SCAN+rVV10": 5.22, "PBE0-D3(BJ)": 6.78}}, "atoms_about_M_at_the_top_Å": "Si(M) 0.00 0.00 0.00; O 1.07 -1.17 -0.31; O -0.30 0.34 1.56; C 0.65 1.56 -0.88; F(Y) -1.30 -1.49 0.24; H(H) -1.56 -1.02 -0.73; C(X) -1.49 -0.05 -1.79; Si -0.87 1.70 -1.94; Si -1.26 -0.01 2.84; Si -0.49 -1.05 -3.12; O 0.12 -2.46 -2.55; Si -3.44 -0.19 -1.70; O -2.05 2.79 -1.80; O -4.03 -1.04 -0.43; O -1.54 -1.43 -4.31; O -3.79 -1.17 -2.96", "rates": {"25 °C": {"log10_prefactor_per_s": 13.8, "log10_rate_once_there_per_s": -7.9, "log10_rate_at_1_bar_per_s": -7.9, "its_range_over_the_methods": [-9.4, -7.9], "free_energy_of_reaction_eV": -0.3}, "400 °C": {"log10_prefactor_per_s": 12.8, "log10_rate_once_there_per_s": 3.2, "log10_rate_at_1_bar_per_s": 0.3, "its_range_over_the_methods": [-1.0, 0.3], "free_energy_of_reaction_eV": 0.31}, "900 °C": {"log10_prefactor_per_s": 12.5, "log10_rate_once_there_per_s": 7.0, "log10_rate_at_1_bar_per_s": 2.6, "its_range_over_the_methods": [1.9, 2.6], "free_energy_of_reaction_eV": 1.11}}}}, {"cell": 2, "atoms_M_and_X": [8, 47], "chosen_for": "being typical", "outcome": "The path has one saddle. The barrier counts from another minimum of the molecule's, which lies 0.24 eV under the path's start.", "over_the_free_gas_and_the_bare_film_eV": {"before the top": {"r²SCAN+rVV10": -0.34, "r²SCAN": -0.23, "rev-vdW-DF2": -0.28, "PBE0-D3(BJ)": -0.27}, "top": {"r²SCAN+rVV10": 1.87, "r²SCAN": 2.03, "rev-vdW-DF2": 1.99, "PBE0-D3(BJ)": 2.09}, "products": {"r²SCAN+rVV10": -0.4, "r²SCAN": -0.25, "rev-vdW-DF2": -0.14, "PBE0-D3(BJ)": -0.21}}, "barrier_eV": {"r²SCAN+rVV10": 2.21, "r²SCAN": 2.26, "rev-vdW-DF2": 2.27, "PBE0-D3(BJ)": 2.36}, "r²SCAN+rVV10": {"zero-point_energies_to_add_eV": {"before the top": 0.07, "top": -0.04, "products": 0.14}, "top's_imaginary_wavenumber_with_the_rest_of_the_film_held_per_cm": 962, "bare_film": {"M's_neighbours_Å": "O 1.62, O 1.64, C 1.89, C 1.90", "X's_neighbours_Å": "Si 1.88, Si 1.89, Si 1.90, Si 1.93", "angles_at_X_from_M_degrees": [82, 112, 120], "distances_Å": {"M–X": 1.89}, "Bader_charges": {"M": 3.03, "X": -2.74}, "gap_at_Γ_eV": {"r²SCAN+rVV10": 5.29, "PBE0-D3(BJ)": 6.84}}, "before the top": {"distances_Å": {"M–X": 1.89, "M–Y": 4.28, "Y–H": 0.94, "X–H": 5.31}, "Bader_charges": {"M": 3.04, "X": -2.74, "Y": -0.79, "H": 0.76}, "Y's_neighbours_Å": "H 0.94", "gap_at_Γ_eV": {"r²SCAN+rVV10": 5.27, "PBE0-D3(BJ)": 6.82}}, "top": {"distances_Å": {"M–X": 2.12, "M–Y": 1.95, "Y–H": 1.19, "X–H": 1.39}, "Bader_charges": {"M": 3.07, "X": -2.55, "Y": -0.77, "H": 0.48}, "gap_at_Γ_eV": {"r²SCAN+rVV10": 5.25, "PBE0-D3(BJ)": 6.82}}, "products": {"distances_Å": {"M–X": 2.93, "M–Y": 1.62, "Y–H": 2.1, "X–H": 1.1}, "Bader_charges": {"M": 3.11, "X": -2.08, "Y": -0.86, "H": 0.01}, "Y's_neighbours_Å": "Si 1.62", "gap_at_Γ_eV": {"r²SCAN+rVV10": 5.29, "PBE0-D3(BJ)": 6.86}}, "atoms_about_M_at_the_top_Å": "Si(M) 0.00 0.00 0.00; O 0.17 -1.59 -0.03; O 1.16 0.80 -0.77; H(H) -1.54 -0.10 -1.00; C 0.19 0.68 1.81; F(Y) -0.69 -0.38 -1.79; C(X) -1.98 0.77 0.00; Si -1.14 1.91 1.37; Si 0.11 -2.74 1.06; Si -2.54 1.58 -1.64; O -2.74 -1.62 1.27; Si -3.40 -0.20 0.81; O -1.41 2.73 -2.03; O -2.82 0.35 -2.70; O -4.46 -0.51 -0.38; O -3.22 3.27 0.55", "rates": {"25 °C": {"log10_prefactor_per_s": 13.5, "log10_rate_once_there_per_s": -23.8, "log10_rate_at_1_bar_per_s": -25.4, "its_range_over_the_methods": [-29.1, -25.4], "free_energy_of_reaction_eV": 0.17}, "400 °C": {"log10_prefactor_per_s": 12.4, "log10_rate_once_there_per_s": -4.1, "log10_rate_at_1_bar_per_s": -8.3, "its_range_over_the_methods": [-9.9, -8.3], "free_energy_of_reaction_eV": 0.78}, "900 °C": {"log10_prefactor_per_s": 12.0, "log10_rate_once_there_per_s": 2.6, "log10_rate_at_1_bar_per_s": -2.3, "its_range_over_the_methods": [-3.3, -2.3], "free_energy_of_reaction_eV": 1.57}}}}, {"cell": 2, "atoms_M_and_X": [13, 51], "chosen_for": "being typical", "outcome": "The path has one saddle. The barrier counts from another minimum of the molecule's, which lies 0.63 eV under the path's start. The products' lowest form is 1.73 eV under the path's own end.", "over_the_free_gas_and_the_bare_film_eV": {"before the top": {"r²SCAN+rVV10": -0.24, "r²SCAN": -0.07, "rev-vdW-DF2": -0.07, "PBE0-D3(BJ)": -0.05}, "top": {"r²SCAN+rVV10": 2.1, "r²SCAN": 2.27, "rev-vdW-DF2": 2.26, "PBE0-D3(BJ)": 2.31}, "products": {"r²SCAN+rVV10": -0.49, "r²SCAN": -0.31, "rev-vdW-DF2": -0.23, "PBE0-D3(BJ)": -0.25}}, "barrier_eV": {"r²SCAN+rVV10": 2.35, "r²SCAN": 2.34, "rev-vdW-DF2": 2.33, "PBE0-D3(BJ)": 2.35}, "r²SCAN+rVV10": {"zero-point_energies_to_add_eV": {"before the top": 0.09, "top": -0.02, "products": 0.12}, "top's_imaginary_wavenumber_with_the_rest_of_the_film_held_per_cm": 343, "bare_film": {"M's_neighbours_Å": "O 1.60, O 1.64, C 1.87, C 1.89", "X's_neighbours_Å": "Si 1.89, Si 1.96, Si 1.96, Si 1.97", "angles_at_X_from_M_degrees": [84, 103, 112], "distances_Å": {"M–X": 1.89}, "Bader_charges": {"M": 3.01, "X": -2.68}, "gap_at_Γ_eV": {"r²SCAN+rVV10": 5.29, "PBE0-D3(BJ)": 6.84}}, "before the top": {"distances_Å": {"M–X": 1.87, "M–Y": 3.34, "Y–H": 0.97, "X–H": 3.89}, "Bader_charges": {"M": 3.01, "X": -2.68, "Y": -0.81, "H": 0.75}, "Y's_neighbours_Å": "H 0.97", "gap_at_Γ_eV": {"r²SCAN+rVV10": 5.3, "PBE0-D3(BJ)": 6.84}}, "top": {"distances_Å": {"M–X": 2.09, "M–Y": 1.88, "Y–H": 1.22, "X–H": 1.25}, "Bader_charges": {"M": 3.05, "X": -2.48, "Y": -0.79, "H": 0.42}, "gap_at_Γ_eV": {"r²SCAN+rVV10": 5.01, "PBE0-D3(BJ)": 6.57}}, "products": {"distances_Å": {"M–X": 2.98, "M–Y": 1.61, "Y–H": 3.48, "X–H": 1.11}, "Bader_charges": {"M": 3.11, "X": -2.0, "Y": -0.87, "H": 0.06}, "Y's_neighbours_Å": "Si 1.61", "gap_at_Γ_eV": {"r²SCAN+rVV10": 5.25, "PBE0-D3(BJ)": 6.8}}, "atoms_about_M_at_the_top_Å": "Si(M) 0.00 0.00 0.00; O -1.06 1.09 0.48; O 0.66 0.79 -1.25; H(H) -0.93 -1.49 -0.55; F(Y) -1.16 -0.59 -1.36; C 1.53 -0.19 1.16; C(X) -0.51 -1.96 0.52; Si 0.81 -1.74 1.91; Si 2.66 -0.66 -0.33; Si 1.73 1.95 -0.97; Si -2.31 0.78 1.39; Si 0.51 -2.93 -0.95; Si -2.50 -2.07 0.63; O -0.04 -0.63 -3.61; O -0.60 -3.25 -2.08; O 1.88 -2.97 1.73; O -3.43 -0.47 -2.07; O -2.82 -2.97 -0.70; Si -2.21 -3.55 -2.10", "rates": {"25 °C": {"log10_prefactor_per_s": 14.1, "log10_rate_once_there_per_s": -25.6, "log10_rate_at_1_bar_per_s": -29.7, "its_range_over_the_methods": [-33.2, -29.7], "free_energy_of_reaction_eV": 0.06}, "400 °C": {"log10_prefactor_per_s": 13.2, "log10_rate_once_there_per_s": -4.3, "log10_rate_at_1_bar_per_s": -10.3, "its_range_over_the_methods": [-11.9, -10.3], "free_energy_of_reaction_eV": 0.68}, "900 °C": {"log10_prefactor_per_s": 13.0, "log10_rate_once_there_per_s": 2.9, "log10_rate_at_1_bar_per_s": -3.6, "its_range_over_the_methods": [-4.5, -3.6], "free_energy_of_reaction_eV": 1.48}}}}, {"cell": 3, "atoms_M_and_X": [34, 43], "chosen_for": "low products", "outcome": "The path has one saddle. The barrier counts from another minimum of the molecule's, which lies 0.36 eV under the path's start. The products' lowest form is 0.52 eV under the path's own end.", "over_the_free_gas_and_the_bare_film_eV": {"before the top": {"r²SCAN+rVV10": -0.61, "r²SCAN": -0.48, "rev-vdW-DF2": -0.53, "PBE0-D3(BJ)": -0.52}, "top": {"r²SCAN+rVV10": 1.4, "r²SCAN": 1.57, "rev-vdW-DF2": 1.59, "PBE0-D3(BJ)": 1.57}, "products": {"r²SCAN+rVV10": -2.62, "r²SCAN": -2.48, "rev-vdW-DF2": -2.15, "PBE0-D3(BJ)": -2.43}}, "barrier_eV": {"r²SCAN+rVV10": 2.01, "r²SCAN": 2.05, "rev-vdW-DF2": 2.12, "PBE0-D3(BJ)": 2.09}, "r²SCAN+rVV10": {"zero-point_energies_to_add_eV": {"before the top": 0.08, "top": 0.01, "products": 0.14}, "top's_imaginary_wavenumber_with_the_rest_of_the_film_held_per_cm": 213, "bare_film": {"M's_neighbours_Å": "O 1.62, O 1.63, O 1.67, C 1.98", "X's_neighbours_Å": "Si 1.83, Si 1.84, Si 1.89, Si 1.98", "angles_at_X_from_M_degrees": [108, 108, 120], "distances_Å": {"M–X": 1.98}, "Bader_charges": {"M": 3.09, "X": -2.77}, "gap_at_Γ_eV": {"r²SCAN+rVV10": 5.06, "PBE0-D3(BJ)": 6.71}}, "before the top": {"distances_Å": {"M–X": 1.98, "M–Y": 5.3, "Y–H": 0.96, "X–H": 6.6}, "Bader_charges": {"M": 3.09, "X": -2.77, "Y": -0.79, "H": 0.75}, "Y's_neighbours_Å": "H 0.96", "gap_at_Γ_eV": {"r²SCAN+rVV10": 5.11, "PBE0-D3(BJ)": 6.81}}, "top": {"distances_Å": {"M–X": 2.32, "M–Y": 2.17, "Y–H": 1.02, "X–H": 1.53}, "Bader_charges": {"M": 3.05, "X": -2.64, "Y": -0.78, "H": 0.63}, "gap_at_Γ_eV": {"r²SCAN+rVV10": 4.91, "PBE0-D3(BJ)": 6.55}}, "products": {"distances_Å": {"M–X": 3.95, "M–Y": 1.6, "Y–H": 3.86, "X–H": 1.1}, "Bader_charges": {"M": 3.26, "X": -2.16, "Y": -0.87, "H": 0.07}, "Y's_neighbours_Å": "Si 1.60", "gap_at_Γ_eV": {"r²SCAN+rVV10": 5.3, "PBE0-D3(BJ)": 6.94}}, "atoms_about_M_at_the_top_Å": "Si(M) 0.00 0.00 0.00; O 0.32 0.98 -1.23; O 0.59 -1.47 -0.35; O -1.61 -0.35 0.17; H(H) 0.35 0.96 1.78; F(Y) -0.66 1.16 1.71; C(X) 1.78 0.73 1.29; Si 0.34 -2.87 0.43; Si 1.76 1.17 -2.04; O -1.61 2.70 -0.20; O 0.96 -1.21 2.78; O 1.02 3.11 -0.06; Si 1.73 2.58 1.28; Si 3.33 0.16 0.45; O 3.25 -1.43 0.21; Si 1.98 -0.01 2.97; C 3.36 1.18 -1.08; O -1.51 -0.46 3.60; O 0.83 3.07 2.53; O 1.49 1.01 4.11; O 3.28 3.06 1.14; Si 0.64 2.39 4.00; O -0.85 1.97 4.51", "rates": {"25 °C": {"log10_prefactor_per_s": 13.1, "log10_rate_once_there_per_s": -20.9, "log10_rate_at_1_bar_per_s": -20.9, "its_range_over_the_methods": [-22.7, -20.9], "free_energy_of_reaction_eV": -2.05}, "400 °C": {"log10_prefactor_per_s": 12.5, "log10_rate_once_there_per_s": -2.5, "log10_rate_at_1_bar_per_s": -5.2, "its_range_over_the_methods": [-6.6, -5.2], "free_energy_of_reaction_eV": -1.44}, "900 °C": {"log10_prefactor_per_s": 12.4, "log10_rate_once_there_per_s": 3.7, "log10_rate_at_1_bar_per_s": -0.6, "its_range_over_the_methods": [-1.4, -0.6], "free_energy_of_reaction_eV": -0.63}}}}, {"cell": 3, "atoms_M_and_X": [36, 44], "chosen_for": "a low top", "outcome": "The path has one saddle. The barrier counts from another minimum of the molecule's, which lies 0.16 eV under the path's start. The products' lowest form is 0.26 eV under the path's own end.", "over_the_free_gas_and_the_bare_film_eV": {"before the top": {"r²SCAN+rVV10": -0.42, "r²SCAN": -0.29, "rev-vdW-DF2": -0.37, "PBE0-D3(BJ)": -0.35}, "top": {"r²SCAN+rVV10": 0.83, "r²SCAN": 1.0, "rev-vdW-DF2": 0.89, "PBE0-D3(BJ)": 1.03}, "products": {"r²SCAN+rVV10": -1.51, "r²SCAN": -1.35, "rev-vdW-DF2": -1.17, "PBE0-D3(BJ)": -1.29}}, "barrier_eV": {"r²SCAN+rVV10": 1.25, "r²SCAN": 1.3, "rev-vdW-DF2": 1.26, "PBE0-D3(BJ)": 1.38}, "r²SCAN+rVV10": {"zero-point_energies_to_add_eV": {"before the top": 0.07, "top": 0.02, "products": 0.14}, "top's_imaginary_wavenumber_with_the_rest_of_the_film_held_per_cm": 362, "bare_film": {"M's_neighbours_Å": "O 1.62, O 1.69, C 1.89, C 2.05", "X's_neighbours_Å": "Si 1.85, Si 1.91, Si 1.92, Si 2.05", "angles_at_X_from_M_degrees": [100, 101, 113], "distances_Å": {"M–X": 2.05}, "Bader_charges": {"M": 2.95, "X": -2.66}, "gap_at_Γ_eV": {"r²SCAN+rVV10": 5.06, "PBE0-D3(BJ)": 6.71}}, "before the top": {"distances_Å": {"M–X": 2.04, "M–Y": 3.9, "Y–H": 0.95, "X–H": 4.41}, "Bader_charges": {"M": 2.95, "X": -2.66, "Y": -0.78, "H": 0.75}, "Y's_neighbours_Å": "H 0.95", "gap_at_Γ_eV": {"r²SCAN+rVV10": 5.04, "PBE0-D3(BJ)": 6.71}}, "top": {"distances_Å": {"M–X": 2.55, "M–Y": 2.02, "Y–H": 1.0, "X–H": 1.79}, "Bader_charges": {"M": 2.89, "X": -2.55, "Y": -0.8, "H": 0.68}, "gap_at_Γ_eV": {"r²SCAN+rVV10": 4.49, "PBE0-D3(BJ)": 6.0}}, "products": {"distances_Å": {"M–X": 3.38, "M–Y": 1.61, "Y–H": 3.79, "X–H": 1.1}, "Bader_charges": {"M": 3.13, "X": -2.14, "Y": -0.86, "H": 0.06}, "Y's_neighbours_Å": "Si 1.61", "gap_at_Γ_eV": {"r²SCAN+rVV10": 5.17, "PBE0-D3(BJ)": 6.86}}, "atoms_about_M_at_the_top_Å": "Si(M) 0.00 0.00 0.00; O 1.39 -0.83 0.07; O -0.18 0.25 1.65; C -0.14 1.86 -0.34; F(Y) 0.08 -0.54 -1.95; H(H) -0.91 -0.61 -1.82; Si -0.70 1.80 1.47; O -0.97 -2.24 -0.06; C(X) -2.38 -0.22 -0.89; Si -2.59 -1.92 -0.27; Si -3.17 1.09 0.24; O 1.64 -2.78 -1.64; O -1.61 1.61 -2.83; Si -2.58 0.27 -2.70; O -3.32 -1.82 1.23; O -1.97 -0.95 -3.67", "rates": {"25 °C": {"log10_prefactor_per_s": 12.6, "log10_rate_once_there_per_s": -8.6, "log10_rate_at_1_bar_per_s": -8.9, "its_range_over_the_methods": [-12.0, -8.9], "free_energy_of_reaction_eV": -0.94}, "400 °C": {"log10_prefactor_per_s": 12.1, "log10_rate_once_there_per_s": 2.8, "log10_rate_at_1_bar_per_s": -0.8, "its_range_over_the_methods": [-2.3, -0.8], "free_energy_of_reaction_eV": -0.33}, "900 °C": {"log10_prefactor_per_s": 12.0, "log10_rate_once_there_per_s": 6.6, "log10_rate_at_1_bar_per_s": 2.0, "its_range_over_the_methods": [1.2, 2.0], "free_energy_of_reaction_eV": 0.48}}}}], "run_times": ["r²SCAN+rVV10 relaxation of the film alone, in VASP, 3 runs (116 atoms): 166 to 203 s each on 16 vCPUs (Intel Xeon).", "a search for the reaction's paths with the learned potential PET-MAD and D3(BJ), 3 runs (118 atoms): 2,814 to 7,799 s each on 8 vCPUs (AMD EPYC, Intel Xeon).", "r²SCAN+rVV10 search for the saddle and its two sides, in VASP, with the learned potential PET-MAD choosing the steps, 6 runs (118 atoms): 1,862 to 2,630 s each on 16 vCPUs (AMD EPYC, Intel Xeon).", "r²SCAN+rVV10 relaxation of the products, in VASP, with the learned potential PET-MAD choosing the steps, 6 runs (118 atoms): 160 to 383 s each on 16 vCPUs (AMD EPYC, Intel Xeon).", "r²SCAN+rVV10 relaxation of the film once the gas is taken out, in VASP, with the learned potential PET-MAD choosing the steps, 6 runs (116 atoms): 229 to 445 s each on 16 vCPUs (AMD EPYC, Intel Xeon).", "a search for the molecule's other poses with the learned potential PET-MAD and D3(BJ), 6 runs (118 atoms): 53 to 117 s each on 4 vCPUs (AMD EPYC, Intel Xeon).", "single points in r²SCAN+rVV10, then rev-vdW-DF2, then r²SCAN, then PBE0-D3(BJ), in VASP, 22 runs (2 to 118 atoms): 238 to 2,344 s each on 16 vCPUs (AMD EPYC, Intel Xeon).", "r²SCAN+rVV10 vibrations of the reacting atoms, by finite differences, in VASP, 24 runs (116 to 118 atoms): 534 to 2,027 s each on 16 vCPUs (AMD EPYC, Intel Xeon).", "r²SCAN+rVV10 single points with no spin, opposed spins and as a triplet, in VASP, 12 runs (118 atoms): 542 to 772 s each on 16 vCPUs (AMD EPYC, Intel Xeon).", "r²SCAN+rVV10 relaxation of the intact molecule, in VASP, with the learned potential PET-MAD choosing the steps (118 atoms): 152 s on 16 vCPUs (AMD EPYC).", "r²SCAN+rVV10 relaxation and vibrations of the free gas, in VASP (2 atoms): 341 s on 16 vCPUs (Intel Xeon)."]}